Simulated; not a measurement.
{"formula": "I", "space_group": "Cmce", "property": "the electronic and static permittivities, Born charges and optical vibrations at Γ", "method": {"name": "the dielectric response, starting from the crystal as relaxed in HSE06", "program": "our DFT code", "run_in": "HSE06", "by_quantity": ["birefringence: HSE06, of the electrons alone, at long wavelengths; in size", "refractive index: HSE06, of the electrons alone, at long wavelengths"], "in_general": "Perturbation theory gives the electronic permittivity and, except in most magnets, the Born charges. Where it can't take the ground state's functional, another stands in. Harmonic vibrations give the ions' part. Against measurements, r²SCAN's electronic permittivity was typically 5% off (HSE06's 2%), at worst 31% high or 66% low, and the top frequency 3%. Across 120 crystals, r²SCAN's static permittivity was typically 4% off below 20, and 21% above. Our DFT code gives the electrons' response and force constants. A repeat uses VASP. Our own scripts take slopes where runs give only forces or Berry phases, impose symmetry and sum rules, find the modes, and apply Gonze and Lee's formulas.", "caveats": ["Our DFT code calculated the response to a field and the vibrations at Γ by perturbation theory in HSE06, for the relaxed crystal. The force constants come from a coarser k-mesh than usual, and are corrected by the change that r²SCAN shows between the two. The field's k-mesh was a little too coarse. So the response is corrected by two thirds of the change that r²SCAN shows from that mesh to a converged one, since HSE06's electronic permittivity changed by about that share in our tests."]}, "caution": "Some of these results are doubtful; see the notes after them.", "structure": {"cell": {"a": 8.435, "b": 4.696, "c": 9.916}, "sites": [["I", "8f", 0, 0.1469, 0.1185]], "relaxed_in": "HSE06", "starting_structure": "a measured one from the Crystallography Open Database"}, "values": {"electronic_permittivity": 5.97, "static_permittivity": null, "refractive_index": 2.444, "birefringence": 1.593, "lowest_optical_vibration_at_Γ_in_cm⁻¹": -25, "highest_vibration_at_Γ_without_the_longitudinal_shift_in_cm⁻¹": 191, "highest_vibration_at_Γ_with_the_longitudinal_shift_in_cm⁻¹": 191}, "notes_on_the_results": {"notes": ["Our DFT code calculated the response to a field and the vibrations at Γ by perturbation theory in HSE06, for the relaxed crystal. The force constants come from a coarser k-mesh than usual, and are corrected by the change that r²SCAN shows between the two. The field's k-mesh was a little too coarse. So the response is corrected by two thirds of the change that r²SCAN shows from that mesh to a converged one, since HSE06's electronic permittivity changed by about that share in our tests. Uncorrected, its mean is 5.80.", "Electronic permittivity ε∞, with the ions held: 2.51 along a, 5.32 along b and 10.09 along c, with a mean of 5.97. Well below the gap and above the vibrations, the mean gives a refractive index of 2.444, and the birefringence is 1.593.", "Born charges in e, as means over directions: I 0.00 (principal values −1.44, 0.00 and +1.44).", "The static permittivity is too unsure to count as a result. A vibration at Γ is imaginary, at 25i cm⁻¹, so in HSE06 the crystal would distort, unless zero-point motion or heat holds it. The ions' response holds only at a minimum. Moving the atoms along the vibration at 25i cm⁻¹ would lower the space group to Cmc2_1. From the electrons and the real vibrations alone, the static permittivity would be 2.51 along a, 8.21 along b and 10.1 along c, with a mean of 6.93.", "Optical vibrations at Γ, without the longitudinal shift, in cm⁻¹: 25i*, 24, 33, 53, 54*, 68, 79, 182, 191. Those marked * are infrared-active. With the field that a long polar wave brings, the polar vibrations reach 67 cm⁻¹ at most, so the highest frequency is still the 191 of one that isn't polar."], "on_the_method": {"caveats": ["The static permittivity is too unsure to count as a result. A vibration at Γ is imaginary, at 25i cm⁻¹, so in HSE06 the crystal would distort, unless zero-point motion or heat holds it."]}}, "run_times": {"this_calculation": ["Our DFT code, HSE06 DFPT Γ-point phonons with their ground state (4 atoms, 108 k-points): 6.5 min on 32 vCPUs (Intel Xeon).", "Our DFT code, r²SCAN DFPT Γ-point phonons with their ground state, 2 runs (4 atoms): 24 s (108 k-points) and 55 s (120 k-points) on 16 vCPUs (AMD EPYC).", "Our DFT code, HSE06 single point (4 atoms, 48 k-points): 68 s on 16 vCPUs (Intel Xeon).", "Our DFT code, HSE06 DFPT permittivity and Born charges with their ground state (4 atoms, 48 k-points): 16 min on 16 vCPUs (AMD EPYC).", "Our DFT code, r²SCAN DFPT permittivity and Born charges with their ground state, 2 runs (4 atoms): 88 s (48 k-points) and 4.6 min (120 k-points, 240-point k-mesh for the field's response in a reduced basis) on 4 vCPUs (Intel Xeon).", "Together these used 8.9 vCPU-hours."]}}